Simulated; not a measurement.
{"formula": "CeCdAsO", "space_group": "P4/nmm", "property": "a calculation that gave no result", "of": {"calculation": "the dielectric response"}, "method": {"name": "the dielectric response, for the crystal as relaxed in r²SCAN", "program": "dft"}, "notes": ["Perturbation theory here doesn't take r²SCAN with spin. So this calculation moves atoms for the vibrations and the Born charges, and takes the electronic permittivity from HSE06, or failing that from PBEsol. It also repeats the whole in PBEsol, for comparison.", "The remaining notes are on the crystal's structure and ground state.", "r²SCAN leaves the 4f electron of trivalent Ce at the Fermi level, which can make an insulator a metal. A partly filled 4f shell has several states in r²SCAN, and a calculation can end in one that is up to 0.1 eV per atom above the lowest.", "Beside the open 4f shell of trivalent Ce, Eu or Yb, the gap in r²SCAN usually opens at the 4f levels, and was 4 to 8 times too narrow in our tests on five oxides.", "r²SCAN can choose the wrong magnetic order, or give one to a crystal that really has none."], "caution": "The crystal's structure or ground state is in some doubt; see the notes after the results.", "structure": {"origin_choice": 2, "cell": {"a": 4.194, "c": 9.238}, "sites": [["Ce", "2c", 0.25, 0.25, 0.3769], ["Cd", "2a", 0.75, 0.25, 0], ["As", "2c", 0.25, 0.25, 0.8061], ["O", "2b", 0.75, 0.25, 0.5]], "relaxed_in": "r²SCAN", "starting_structure": "a measured one from the Crystallography Open Database"}, "ground_state": {"method": "r²SCAN", "program": "dft", "energy_above_hull_meV_per_atom": 0, "magnetic_order": "antiferromagnetic", "kind_of_order_is_decided_in_this_method": false}, "notes_on_the_results": {"notes": ["The electrons did not reach self-consistency.", "The remaining notes are on the crystal's structure and ground state.", "The magnetic order is undecided, since the states that were compared may fill their orbitals differently.", "In its magnetic order, a distortion strains the crystal by up to 0.2% and shifts atoms by up to 0.03 Å, which is averaged out in the structure that is given."]}, "run_times": {"this_calculation": ["r²SCAN single point with Berry-phase polarisation (16 atoms, 180 k-points, spin-polarised): 2.0 min on 16 vCPUs (AMD EPYC).", "r²SCAN single point with Berry-phase polarisation, with its SCF unconverged, 4 runs (16 atoms, 180 k-points, spin-polarised): 4.8 to 17 min each on 16 vCPUs, summing to 38 min.", "Together these used 11 vCPU-hours."]}}